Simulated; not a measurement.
{"material": "Al(001) on Si-ended La₂SiO₅(010) (X1 oxyorthosilicate structure)", "family": "metal films on ceramics with which they would react", "design": {"metal": "Al(001)", "substrate": "La2SiO5(010):Si"}, "interface": "Al(001) on Si-ended La₂SiO₅(010) (X1 oxyorthosilicate structure)", "metal_structure": "fcc", "model": "A clean film on a clean face, at 0 K. It is strained to a common cell with at least six of its atoms to a layer, and never to a smaller one or a multiple of that, even where the two lattices match, so it usually meets the face at many different sites. The work of adhesion is the work to part them, or twice the metal's surface energy if that is less. The contact angle follows from it by the Young–Dupré equation.", "method": "r²SCAN+rVV10 with PAW at 450 eV, in the DFT code. The learned potential PET-MAD searched for the face's reconstruction and the film's placing, and DFT relaxed the lowest that it found, with the ceramic's lower half held and the film's outer layers rigid. There is no dipole correction. Each material's crystal and surface energy, and an insulator's band edges, were calculated once beforehand, and aren't among this design's timed runs.", "check_against_measurements": {"summary": "This method failed its check. On 45 pairs that would react, changes in the work of adhesion were 1.3 J/m² from those of liquid drops, mostly read at second hand, where 0.45 was allowed and predicting none gives 0.94. Under half of the large changes had the right sign. The drops' works were divided by 0.78, for temperature. A real drop lies on the products of its reaction, while this film lies on the unreacted crystal. The angle was not scored, and the height and any barrier are unchecked.", "properties": {}}, "warnings": ["This face's ending names its highest atoms, or an ionic crystal's highest cation, which needn't make up its whole outer plane."], "work_of_adhesion_J_per_m2": 0.86, "work_to_part_J_per_m2": 0.86, "work_to_part_before_sides_relax_J_per_m2": 1.41, "work_to_part_by_PET_MAD_J_per_m2": 0.63, "given_back_as_sides_relax_J_per_m2": {"film": 0.11, "ceramic": 0.43}, "contact_angle_degrees": 106, "metal_surface_energy_J_per_m2": 1.2, "ceramic_surface_energy_mean_of_both_faces_J_per_m2": 1.41, "first_layer_above_highest_ceramic_atom_angstrom": 1.7, "first_layer_to_nearest_ceramic_atom": {"Al–La": {"least_angstrom": 3.32, "mean_angstrom": 3.84, "film_atoms": 15, "film_atoms_near_the_least": 7, "near_means_within_angstrom": 0.35}, "Al–O": {"least_angstrom": 1.8, "mean_angstrom": 2.94, "film_atoms": 15, "film_atoms_near_the_least": 4, "near_means_within_angstrom": 0.35}, "Al–Si": {"least_angstrom": 3.07, "mean_angstrom": 3.92, "film_atoms": 15, "film_atoms_near_the_least": 5, "near_means_within_angstrom": 0.35}}, "in_the_top_angstrom_of_a_cell_of_the_bare_face": "4 O and 1 Si", "area_angstrom2": 123.8, "film_principal_strains": [0.0421, -0.0045], "angle_as_laid_between_film_shortest_in_plane_bond_and_face_shortest_repeat_degrees": 38.4, "k_mesh": [3, 2, 1], "electron_barrier_with_HSE06_edges_eV": 1.74, "ceramic_HSE06_gap_on_its_mesh_eV": 6.28, "barrier_range_over_the_middle_atoms_eV": 0.87, "barrier_definition": "The bulk's HSE06 conduction edge, lined up on the electrostatic potential at the slab's middle atoms, less the slab's r²SCAN+rVV10 Fermi level. The range is the span of those atoms' line-ups. That span is between single sites of a thin, relaxed slab, and isn't the mean's error. In 173 test designs the innermost atoms alone moved the mean by at most about 0.25 eV.", "bulk_HSE06_and_r2SCAN_edges_seconds_on_16_CPUs": 377, "crystals": ["La₂SiO₅ is indexed in P21/c, with a = 9.288 Å, b = 7.463 Å, c = 7.031 Å, β = 108.5°, as DFT relaxed it. It started from the Materials Project's entry mp-5152, which PET-MAD relaxed first."], "structure_relaxed_by_PET_MAD": {"cell_angstrom": [[-2.953, 8.806, 0.0], [-14.063, 0.0, 0.0], [0.0, 0.0, 33.262]], "elements": ["La", "La", "O", "O", "O", "O", "La", "La", "O", "O", "O", "O", "La", "La", "O", "O", "O", "O", "La", "La", "Si", "Si", "O", "O", "O", "O", "O", "O", "O", "O", "Si", "Si", "La", "La", "O", "O", "O", "O", "La", "La", "O", "O", "O", "O", "La", "La", "O", "O", "O", "O", "La", "La", "Si", "Si", "O", "O", "O", "O", "O", "O", "O", "O", "Si", "Si", "La", "La", "O", "O", "O", "O", "La", "La", "O", "O", "O", "O", "La", "La", "O", "O", "O", "O", "La", "La", "Si", "Si", "O", "O", "O", "O", "O", "O", "O", "O", "Si", "Si", "La", "La", "O", "O", "O", "O", "La", "La", "O", "O", "O", "O", "La", "La", "O", "O", "O", "O", "La", "La", "Si", "Si", "O", "O", "O", "O", "O", "O", "O", "O", "Si", "Si", "Al", "Al", "Al", "Al", "Al", "Al", "Al", "Al", "Al", "Al", "Al", "Al", "Al", "Al", "Al", "Al", "Al", "Al", "Al", "Al", "Al", "Al", "Al", "Al", "Al", "Al", "Al", "Al", "Al", "Al", "Al", "Al", "Al", "Al", "Al", "Al", "Al", "Al", "Al", "Al", "Al", "Al", "Al", "Al", "Al", "Al", "Al", "Al", "Al", "Al", "Al", "Al", "Al", "Al", "Al", "Al", "Al", "Al", "Al", "Al"], "positions_angstrom": [[-6.801, 4.058, 5.5], [-13.832, 4.058, 5.5], [-4.48, 3.244, 5.532], [-11.511, 3.244, 5.532], [-15.733, 5.214, 5.526], [-8.702, 5.214, 5.526], [-4.678, 1.111, 5.811], [-11.709, 1.111, 5.811], [-5.837, 8.275, 6.487], [-12.868, 8.275, 6.487], [-6.888, 1.628, 5.527], [-13.919, 1.628, 5.527], [-1.074, 1.136, 7.429], [-8.105, 1.136, 7.429], [-5.528, 5.578, 7.096], [-12.559, 5.578, 7.096], [-7.852, 3.433, 7.473], [-14.883, 3.433, 7.473], [-3.097, 4.529, 7.015], [-10.128, 4.529, 7.015], [-5.576, 7.134, 7.601], [-12.607, 7.134, 7.601], [-3.28, 1.999, 7.805], [-10.312, 1.999, 7.805], [-5.646, 1.006, 8.055], [-12.678, 1.006, 8.055], [-4.171, 7.541, 8.376], [-11.202, 7.541, 8.376], [-6.714, 7.122, 8.813], [-13.745, 7.122, 8.813], [-4.465, 1.809, 8.922], [-11.496, 1.809, 8.922], [-6.926, 4.657, 9.191], [-13.957, 4.657, 9.191], [-2.157, 5.478, 9.228], [-9.189, 5.478, 9.228], [-4.848, 3.332, 9.354], [-11.879, 3.332, 9.354], [-8.979, 7.829, 9.542], [-16.01, 7.829, 9.542], [-0.716, 0.836, 10.131], [-7.747, 0.836, 10.131], [-4.158, 0.88, 10.206], [-11.19, 0.88, 10.206], [-5.475, 7.848, 10.911], [-12.507, 7.848, 10.911], [-8.116, 3.371, 11.02], [-15.148, 3.371, 11.02], [-5.642, 5.478, 11.103], [-12.673, 5.478, 11.103], [-3.41, 4.504, 10.999], [-10.441, 4.504, 10.999], [-0.902, 1.794, 11.424], [-7.934, 1.794, 11.424], [-3.276, 7.014, 11.508], [-10.307, 7.014, 11.508], [-7.834, 7.628, 11.762], [-14.865, 7.628, 11.762], [-2.159, 1.211, 12.289], [-9.19, 1.211, 12.289], [-6.705, 1.808, 12.521], [-13.736, 1.808, 12.521], [-9.089, 7.032, 12.609], [-16.12, 7.032, 12.609], [-6.561, 4.342, 12.996], [-13.587, 4.339, 12.943], [-4.321, 3.42, 13.022], [-11.323, 3.401, 12.993], [-1.863, 5.487, 13.075], [-8.889, 5.509, 13.129], [-4.497, 1.033, 13.052], [-11.508, 1.029, 13.056], [-6.08, 7.944, 14.095], [-12.883, 7.878, 13.817], [-9.354, 8.059, 13.816], [-16.441, 7.971, 13.874], [-0.935, 1.17, 14.678], [-8.041, 1.082, 14.66], [-5.172, 5.54, 14.897], [-12.33, 5.417, 14.833], [-7.75, 3.47, 14.896], [-14.833, 3.492, 14.776], [-3.029, 4.208, 14.861], [-10.074, 4.178, 14.901], [-5.525, 7.079, 15.323], [-12.544, 7.011, 15.12], [-3.168, 1.754, 15.355], [-10.254, 1.711, 15.304], [-5.69, 1.29, 15.402], [-12.661, 1.162, 15.36], [-4.331, 7.883, 16.116], [-11.264, 7.657, 15.9], [-6.63, 6.876, 16.538], [-13.726, 7.038, 16.27], [-4.456, 1.725, 16.341], [-11.52, 1.746, 16.352], [-6.697, 4.492, 16.93], [-13.69, 4.493, 16.867], [-2.07, 5.211, 16.884], [-9.103, 5.359, 16.745], [-4.525, 3.214, 16.952], [-11.495, 3.264, 16.903], [-8.848, 7.545, 16.112], [-16.006, 7.479, 16.229], [-14.243, 2.186, 17.25], [-8.259, 1.224, 17.296], [-4.461, 0.554, 17.524], [-11.54, 0.673, 17.644], [-5.199, 7.878, 18.612], [-12.228, 7.99, 18.276], [-8.137, 3.537, 18.616], [-14.708, 3.751, 19.301], [-4.979, 5.594, 18.394], [-12.108, 5.735, 18.195], [-3.247, 4.304, 18.776], [-10.177, 4.848, 18.806], [-14.63, 2.176, 18.804], [-7.912, 1.954, 18.689], [-2.585, 8.094, 18.409], [-9.491, 7.934, 18.395], [-7.464, 8.769, 20.002], [-14.353, 8.329, 19.88], [-1.95, 1.429, 19.055], [-8.763, 1.14, 19.825], [-6.291, 1.745, 18.993], [-13.252, 1.546, 19.644], [-5.531, 0.32, 18.824], [-12.512, 0.229, 18.958], [-11.757, 9.81, 21.644], [-10.163, 7.202, 21.731], [-8.387, 5.044, 21.808], [-9.576, 11.6, 21.941], [-15.996, 10.572, 21.732], [-14.112, 7.962, 21.672], [-12.384, 5.622, 21.738], [-13.662, 12.173, 21.843], [-19.626, 11.02, 21.86], [-18.05, 8.42, 21.86], [-16.39, 6.132, 21.767], [-17.605, 12.928, 21.174], [-7.723, 9.069, 21.778], [-20.111, 6.626, 21.88], [-21.435, 13.146, 21.885], [-11.633, 11.793, 23.776], [-9.84, 9.393, 23.661], [-8.138, 7.087, 23.743], [-6.418, 4.74, 23.859], [-15.589, 12.441, 23.783], [-13.82, 10.026, 23.616], [-12.086, 7.698, 23.699], [-10.378, 5.349, 23.797], [-19.433, 12.977, 23.801], [-17.76, 10.606, 23.807], [-16.001, 8.293, 23.687], [-14.322, 5.938, 23.73], [-21.672, 11.161, 23.819], [-19.958, 8.833, 23.792], [-18.209, 6.48, 23.848], [-11.828, 9.733, 25.767], [-10.103, 7.385, 25.767], [-8.378, 5.037, 25.767], [-9.606, 11.494, 25.767], [-15.775, 10.32, 25.767], [-14.05, 7.972, 25.767], [-12.325, 5.624, 25.767], [-13.553, 12.082, 25.767], [-19.722, 10.907, 25.767], [-17.997, 8.559, 25.767], [-16.272, 6.211, 25.767], [-17.5, 12.668, 25.767], [-7.881, 9.146, 25.767], [-20.219, 6.798, 25.767], [-21.447, 13.256, 25.767], [-11.58, 11.788, 27.762], [-9.855, 9.44, 27.762], [-8.13, 7.092, 27.762], [-6.405, 4.743, 27.762], [-15.526, 12.375, 27.762], [-13.802, 10.027, 27.762], [-12.077, 7.678, 27.762], [-10.352, 5.33, 27.762], [-19.473, 12.962, 27.762], [-17.748, 10.614, 27.762], [-16.024, 8.266, 27.762], [-14.299, 5.917, 27.762], [-21.695, 11.201, 27.762], [-19.97, 8.853, 27.762], [-18.246, 6.504, 27.762]]}, "structure_relaxed_by_DFT": {"cell_angstrom": [[-2.953, 8.806, 0.0], [-14.063, 0.0, 0.0], [0.0, 0.0, 33.262]], "elements": ["La", "La", "O", "O", "O", "O", "La", "La", "O", "O", "O", "O", "La", "La", "O", "O", "O", "O", "La", "La", "Si", "Si", "O", "O", "O", "O", "O", "O", "O", "O", "Si", "Si", "La", "La", "O", "O", "O", "O", "La", "La", "O", "O", "O", "O", "La", "La", "O", "O", "O", "O", "La", "La", "Si", "Si", "O", "O", "O", "O", "O", "O", "O", "O", "Si", "Si", "La", "La", "O", "O", "O", "O", "La", "La", "O", "O", "O", "O", "La", "La", "O", "O", "O", "O", "La", "La", "Si", "Si", "O", "O", "O", "O", "O", "O", "O", "O", "Si", "Si", "La", "La", "O", "O", "O", "O", "La", "La", "O", "O", "O", "O", "La", "La", "O", "O", "O", "O", "La", "La", "Si", "Si", "O", "O", "O", "O", "O", "O", "O", "O", "Si", "Si", "Al", "Al", "Al", "Al", "Al", "Al", "Al", "Al", "Al", "Al", "Al", "Al", "Al", "Al", "Al", "Al", "Al", "Al", "Al", "Al", "Al", "Al", "Al", "Al", "Al", "Al", "Al", "Al", "Al", "Al", "Al", "Al", "Al", "Al", "Al", "Al", "Al", "Al", "Al", "Al", "Al", "Al", "Al", "Al", "Al", "Al", "Al", "Al", "Al", "Al", "Al", "Al", "Al", "Al", "Al", "Al", "Al", "Al", "Al", "Al"], "positions_angstrom": [[-6.801, 4.058, 5.5], [-13.832, 4.058, 5.5], [-4.48, 3.244, 5.532], [-11.511, 3.244, 5.532], [-15.733, 5.214, 5.526], [-8.702, 5.214, 5.526], [-4.678, 1.111, 5.811], [-11.709, 1.111, 5.811], [-5.837, 8.275, 6.487], [-12.868, 8.275, 6.487], [-6.888, 1.628, 5.527], [-13.919, 1.628, 5.527], [-1.074, 1.136, 7.429], [-8.105, 1.136, 7.429], [-5.528, 5.578, 7.096], [-12.559, 5.578, 7.096], [-7.852, 3.433, 7.473], [-14.883, 3.433, 7.473], [-3.097, 4.529, 7.015], [-10.128, 4.529, 7.015], [-5.576, 7.134, 7.601], [-12.607, 7.134, 7.601], [-3.28, 1.999, 7.805], [-10.312, 1.999, 7.805], [-5.646, 1.006, 8.055], [-12.678, 1.006, 8.055], [-4.171, 7.541, 8.376], [-11.202, 7.541, 8.376], [-6.714, 7.122, 8.813], [-13.745, 7.122, 8.813], [-4.465, 1.809, 8.922], [-11.496, 1.809, 8.922], [-6.926, 4.657, 9.191], [-13.957, 4.657, 9.191], [-2.157, 5.478, 9.228], [-9.189, 5.478, 9.228], [-4.848, 3.332, 9.354], [-11.879, 3.332, 9.354], [-8.979, 7.829, 9.542], [-16.01, 7.829, 9.542], [-0.716, 0.836, 10.131], [-7.747, 0.836, 10.131], [-4.158, 0.88, 10.206], [-11.19, 0.88, 10.206], [-5.475, 7.848, 10.911], [-12.507, 7.848, 10.911], [-8.116, 3.371, 11.02], [-15.148, 3.371, 11.02], [-5.642, 5.478, 11.103], [-12.673, 5.478, 11.103], [-3.41, 4.504, 10.999], [-10.441, 4.504, 10.999], [-0.902, 1.794, 11.424], [-7.934, 1.794, 11.424], [-3.276, 7.014, 11.508], [-10.307, 7.014, 11.508], [-7.834, 7.628, 11.762], [-14.865, 7.628, 11.762], [-2.159, 1.211, 12.289], [-9.19, 1.211, 12.289], [-6.705, 1.808, 12.521], [-13.736, 1.808, 12.521], [-9.089, 7.032, 12.609], [-16.12, 7.032, 12.609], [-6.563, 4.337, 13.008], [-13.597, 4.33, 12.943], [-4.314, 3.42, 12.978], [-11.315, 3.403, 12.951], [-1.867, 5.48, 13.058], [-8.889, 5.503, 13.121], [-4.497, 1.024, 13.074], [-11.513, 1.02, 13.069], [-5.995, 7.936, 13.961], [-12.85, 7.863, 13.728], [-9.335, 8.064, 13.816], [-16.418, 7.978, 13.87], [-0.941, 1.169, 14.675], [-8.049, 1.083, 14.657], [-5.171, 5.521, 14.836], [-12.314, 5.404, 14.776], [-7.757, 3.475, 14.885], [-14.848, 3.509, 14.745], [-3.041, 4.204, 14.869], [-10.081, 4.181, 14.92], [-5.522, 7.075, 15.236], [-12.545, 7.002, 15.05], [-3.181, 1.739, 15.338], [-10.271, 1.698, 15.278], [-5.693, 1.284, 15.372], [-12.669, 1.151, 15.3], [-4.34, 7.879, 16.05], [-11.284, 7.656, 15.853], [-6.667, 6.883, 16.405], [-13.752, 7.025, 16.171], [-4.469, 1.72, 16.331], [-11.55, 1.735, 16.316], [-6.703, 4.517, 16.945], [-13.701, 4.511, 16.852], [-2.077, 5.232, 16.828], [-9.101, 5.384, 16.705], [-4.547, 3.22, 16.916], [-11.545, 3.26, 16.843], [-8.879, 7.564, 16.128], [-16.019, 7.488, 16.223], [-14.259, 2.161, 17.134], [-8.283, 1.199, 17.241], [-4.479, 0.548, 17.515], [-11.581, 0.647, 17.594], [-5.226, 7.906, 18.592], [-12.278, 8.012, 18.22], [-8.214, 3.534, 18.533], [-14.715, 3.765, 19.152], [-5.026, 5.621, 18.307], [-12.126, 5.77, 18.146], [-3.274, 4.33, 18.768], [-10.171, 4.949, 18.828], [-14.662, 2.178, 18.681], [-7.956, 1.958, 18.629], [-2.605, 8.078, 18.4], [-9.501, 7.941, 18.408], [-7.499, 8.854, 20.018], [-14.369, 8.38, 19.864], [-1.998, 1.455, 18.903], [-8.778, 1.14, 19.78], [-6.325, 1.783, 18.904], [-13.301, 1.57, 19.545], [-5.559, 0.352, 18.82], [-12.544, 0.238, 18.934], [-11.745, 9.8, 21.596], [-10.177, 7.25, 21.728], [-8.373, 5.033, 21.777], [-9.53, 11.583, 21.894], [-16.113, 10.662, 21.705], [-14.108, 7.9, 21.617], [-12.382, 5.631, 21.706], [-13.655, 12.16, 21.775], [-19.505, 11.015, 21.831], [-18.053, 8.494, 21.842], [-16.38, 6.155, 21.732], [-17.577, 13.007, 21.019], [-7.722, 9.117, 21.787], [-20.101, 6.614, 21.824], [-21.395, 13.142, 21.902], [-11.633, 11.764, 23.716], [-9.853, 9.39, 23.638], [-8.132, 7.081, 23.7], [-6.418, 4.725, 23.805], [-15.564, 12.425, 23.755], [-13.824, 10.013, 23.546], [-12.085, 7.685, 23.669], [-10.376, 5.343, 23.754], [-19.403, 12.964, 23.761], [-17.761, 10.588, 23.845], [-15.987, 8.279, 23.649], [-14.313, 5.917, 23.687], [-21.64, 11.15, 23.768], [-19.949, 8.817, 23.764], [-18.205, 6.498, 23.8], [-11.821, 9.723, 25.724], [-10.096, 7.375, 25.724], [-8.371, 5.026, 25.724], [-9.599, 11.484, 25.724], [-15.768, 10.31, 25.724], [-14.043, 7.962, 25.724], [-12.318, 5.614, 25.724], [-13.546, 12.071, 25.724], [-19.714, 10.897, 25.724], [-17.99, 8.549, 25.724], [-16.265, 6.201, 25.724], [-17.492, 12.658, 25.724], [-7.874, 9.136, 25.724], [-20.212, 6.788, 25.724], [-21.439, 13.245, 25.724], [-11.572, 11.778, 27.719], [-9.847, 9.43, 27.719], [-8.122, 7.081, 27.719], [-6.397, 4.733, 27.719], [-15.519, 12.365, 27.719], [-13.794, 10.017, 27.719], [-12.069, 7.668, 27.719], [-10.344, 5.32, 27.719], [-19.466, 12.952, 27.719], [-17.741, 10.604, 27.719], [-16.016, 8.255, 27.719], [-14.291, 5.907, 27.719], [-21.688, 11.191, 27.719], [-19.963, 8.842, 27.719], [-18.238, 6.494, 27.719]]}, "notes_on_the_results": {"warnings": ["The ceramic's top, from which the height is taken, is at its highest O, and 0.26 Å above the bare face's. Of the atoms in its outer 1 Å, 4 of 8 O have risen by 0.11 to 0.62 Å, 2 of 2 La have risen by 0.15 to 0.20 Å, 3 of 8 O have sunk by 0.20 to 0.53 Å and 1 of 2 Si has sunk by 0.15 Å. The rest have kept their heights within 0.1 Å.", "By PET-MAD's energies of known phases, these two would react, by 0.22 eV an atom. This is their contact before any new phase has grown."]}, "run_times": ["search of a film's placings with PET-MAD (188 atoms): 232 s on 16 vCPUs (AMD EPYC).", "r²SCAN+rVV10 relaxation of a slab, 6 runs (60 to 188 atoms): 26 to 2,586 s each on 16 vCPUs (Intel Xeon).", "r²SCAN+rVV10 levels of a slab (188 atoms): 151 s on 16 vCPUs (Intel Xeon)."]}